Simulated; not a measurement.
{"formula": "Na6AgF12", "space_group": "R-3", "property": "relaxed structure and formation energy", "method": {"name": "r²SCAN", "program": "dft", "known_error": "On oxides and halides in our tests, it missed measured formation enthalpies by 0.07 eV per atom and volumes by 1% on average. Its competing phases and elements may have used any of our builds. Put on one zero, their energies agreed within 0.13 meV per atom in nine of ten, but about one magnetic run in fifty ended in another state."}, "notes": ["The hull is built from a list of measured and predicted phases of these elements, in the same method. Most of those were relaxed by a learned potential and then loosely by DFT, which in a few left the potential's cell as it was.", "In our tests the cohesive energies of 22 transition metals missed by 0.4 eV per atom on average, and a compound carries its elements' errors in proportion.", "A label such as F1 counts that element's sites, in the structure's order.", "The formation energy is relative to bcc Na, fcc Ag and F₂ molecules.", "Without a U, r²SCAN can turn an insulating oxide or halide with moments into a metal.", "r²SCAN can give a metal moments that are too large, or that the real one lacks, and can choose the wrong order."], "caution": "Some of these results are doubtful; see the notes after them.", "structure": {"cell": {"a": 9.932, "c": 9.17}, "sites": [["Na", "18f", 0.0823, 0.2753, 0.6548], ["Ag", "3a", 0, 0, 0], ["F", "18f", 0.081, 0.2482, 0.3905], ["F", "18f", 0.0425, 0.1989, 0.8885]], "relaxed_in": "r²SCAN", "before_relaxation": {"source": "a calculated one from the Alexandria database", "space_group": "R-3", "cell": {"a": 9.938, "c": 9.6}, "sites": [["Na", "18f", 0.0564, 0.2577, 0.6455], ["Ag", "3a", 0, 0, 0], ["F", "18f", 0.0537, 0.2388, 0.4017], ["F", "18f", 0.062, 0.1955, 0.8891]]}}, "values": {"formation_energy_eV_per_atom": -2.116, "energy_above_hull_meV_per_atom": 44, "cohesive_energy_eV_per_atom": 3.16, "band_gap_eV": 0.0, "states_at_fermi_level_per_eV_per_atom": 0.13, "unenhanced_sommerfeld_coefficient_mJ_per_K2_per_mol_of_atoms": 0.31, "density_g_per_cm3": 3.01, "volume_Å3_per_atom": 13.74, "magnetic_order": "ferromagnetic", "kind_of_order_is_decided_in_this_method": false, "net_moment_μB_per_formula_unit": 4.97, "dimensions_of_bonding": 3, "is_polar": false, "nearest_neighbours_Å": {"F–F": 1.99, "Ag–F": 2.07, "Na–F": 2.24}, "neighbours": {"Na": "7 F at 2.24 to 2.45 Å", "Ag": "6 F at 2.07 Å [AgF₆ octahedron, angles 82 to 98°]", "F1": "1 F at 1.99 Å and 4 Na at 2.29 to 2.45 Å", "F2": "1 Ag at 2.07 Å and 3 Na (1 at 2.24, 1 at 2.29 and 1 at 2.31 Å)"}, "shortest_distances_of_other_pairs_Å": {"Na–Ag": 3.41, "Na–Na": 3.42}, "lowest_mixture_of_other_formulas": [{"formula": "NaF", "space_group": "Fm-3m", "share_of_atoms": 0.526, "formation_energy_eV_per_atom": -2.951, "structure_is_from": "the Materials Project"}, {"formula": "NaAgF6", "space_group": "R-3", "share_of_atoms": 0.421, "formation_energy_eV_per_atom": -1.436, "structure_is_from": "Alexandria"}, {"formula": "F2", "space_group": "C2/c", "share_of_atoms": 0.053, "formation_energy_eV_per_atom": -0.048, "structure_is_from": "the Materials Project"}], "energy_above_that_mixture_meV_per_atom": 44}, "notes_on_the_results": {"notes": ["DFT reaches this structure both by itself and after a learned potential has taken the relaxation's first steps. No distortion of lower symmetry was looked for, except any that an order of spins or orbitals brings, so the crystal may be unstable against one.", "The states at the Fermi level are averaged over about 0.1 eV. Its bands overlap so little that this average may be what gives it most of them, so they and the Sommerfeld coefficient are only rough.", "Through its 7 F, Na shares edges with 8 Na and 1 Ag, and corners with 2 Na and 1 Ag. Through its 6 F, Ag shares edges with 6 Na, and corners with 6 Na.", "Another structure of this formula, one from Alexandria in space group R-3 too but with its atoms arranged differently, lies 11 meV per atom above the crystal.", "The magnetic order is undecided, since the lowest states are too close to rank with confidence.", "Any gap is under 0.05 eV, as the valence and conduction bands touch or nearly do. They are at most 0.04 eV apart."]}, "run_times": {"relaxation_and_ground_state": ["The learned potential PET-MAD, first guess at the structure, which DFT may not use (19 atoms): 17 s on 4 vCPUs (AMD EPYC).", "r²SCAN single point, 4 runs (19 atoms): from 15 s (100 k-points, light settings) to 38 s (54 k-points, spin-polarised) on 4 vCPUs (Intel Xeon), summing to 1.8 min.", "r²SCAN single point, 13 runs (spin-polarised): from 6 s (19 atoms, 112 k-points, light settings) to 10 min (76 atoms, 96 k-points) on 16 vCPUs, summing to 17 min.", "r²SCAN relaxation, 5 runs (spin-polarised): from 13 s (19 atoms, 4×4×4 k-mesh, 6 steps) to 5.5 min (76 atoms, 48 k-points, 4 steps) on 16 vCPUs (Intel Xeon), summing to 8.9 min.", "r²SCAN single point with band energies, 3 runs (19 atoms, 350 k-points, spin-polarised): from 25 s (bands at 3 k-points) to 72 s (bands at 174 k-points) on 16 vCPUs (Intel Xeon), summing to 2.3 min.", "Together these used 7.6 vCPU-hours."]}}